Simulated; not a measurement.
{"property": "the formation energy and dipole of a step, from a vicinal face", "crystal": "bcc Ta", "terrace": "(110)", "step": "the step along [001]", "vicinal_face": "(210)", "PBEsol_sizes_ang": {"terraces' width": 6.96, "step's period": 3.28, "step's height": 2.32}, "series": ["The step along [001] on Ta(110), by the terraces' width", "The step along [001] between (110) terraces, on the (210) faces of bcc crystals, by the crystal"], "method": "Plane-wave PAW DFT in VASP 6.6.1, in r²SCAN+rVV10, PBEsol, RPBE and LDA, with the dataset Ta_pv (made for PBE), a cutoff of 400 eV and 0.3 eV of first-order Methfessel–Paxton smearing, from which the energies are extrapolated to none. In rVV10, b is 11.95. PBEsol relaxed the atoms, keeping their symmetry, until no force passed 0.009 eV/Å, with rough real-space projectors and 32 k-points in the whole zone. Each method's energy is a single point on that structure, stretched to the method's own bulk lattice, on 160 k-points in PBEsol and as dense a mesh in the others. Each slab's energy includes a small correction for the truncation of its Ewald sum. The runs have no spin. There is no spin–orbit, zero-point or thermal term. No reconstruction was tried, though some real faces and edges have one.", "definitions": "A vicinal face is a regular staircase of terraces and steps, each one layer high. The step's energy is the face's energy less that of its terraces, for each period or length of step, so it includes the steps' interaction at this spacing. The terraces' part is read from a straight line through the energies of relaxed flat slabs of 3 to 11 layers, whose single points have 1392 k-points, at as many Ta atoms for the area projected on the terrace. That fit, and the mean that gives the terrace's work function, weight the thicker slabs more. The dipole is the fall in the work function from the flat terrace's, times the face's area for each period of step and the vacuum's permittivity, and is positive with its positive end outward. Each slab was cut from the bulk crystal with a centre of inversion, so that its two faces are alike, and no atom is held. Lengths are in Å, and atoms are listed from the outermost in. Neighbours are those within 3.41 Å as cut. An atom's move and the mean change in its distances to them are from the slab as cut. Its d centre is the mean energy of its filled d states, relative to the Fermi level.", "known_errors": "This method missed our check against 13 measured step energies, some of which are free energies at high temperature. r²SCAN+rVV10's median error was 17% (PBEsol 11%, LDA 14%, RPBE 41%), within our mark of 20%, but only 61% of clearly different pairs came in the right order, where we asked for 80%. Its eight values on Cu, Ag, Pt and Pb were all within 20%, and two on TiN(100) within 31%. On Nb(110) it was five times the measured value, whose surface probably held oxygen. Its dipoles were 28% under the measured one on Cu(111), and 76% under on Pt(111). In PBEsol tests, steps' energies on Cu(111), Cu(100), Ru(0001), Mo(110) and Ir(111) stayed within ±1.5% in slabs 16 to 24 Å thick. Al's were up to 17% higher at 18 Å than at 24 Å with a denser k-mesh and wider smearing, and their dipoles were up to 3.5 times as large, or of the other sign. From 24 to 36 Å, four of Al's then stayed within ±3%, though their dipoles still moved by 10 to 28%. One on Ir(110) varied by ±9% from 18 to 30 Å, one on Pb(100) by ±10% from 18 to 24 Å, and one on Pb(111) by ±13% from 18 to 36 Å. On wide terraces of Cu and Ag, a k-mesh 1.7 times as dense each way moved them by 1 to 3%. Relaxing in each method moved those on Cu, Ru, Mo and TiN(100) by at most 0.5%. None of 13 steps found a lower structure when shaken in a cell twice as long.", "step_energy_meV_per_period": {"r²SCAN+rVV10": 490, "PBEsol": 510, "RPBE": 412, "LDA": 541}, "step_energy_meV_per_ang": {"r²SCAN+rVV10": 148.2, "PBEsol": 155.5, "RPBE": 123.4, "LDA": 165.9}, "agreement": "The methods agree on its sign, and their range is 26% of their mean.", "changes_in_PBEsol's_energy_per_period_in_numerical_checks": {"a slab about 13 Å thick in place of 18": "+6 meV (1%)", "a k-mesh about 1.25 times as coarse each way": "-2 meV (0%)", "the two flat slabs of the nearest thicknesses in place of the line through all": "+7 meV (1%)"}, "trial_with_spin": "In r²SCAN+rVV10, on the relaxation's k-mesh and begun with 1 μB on each transition-metal atom, the thinner slab kept no moment over 0.05 μB.", "vicinal_face's_surface_energy_J_per_m2": {"r²SCAN+rVV10": 2.989, "PBEsol": 2.798, "RPBE": 2.373, "LDA": 2.876}, "vicinal_face's_work_function_eV": {"r²SCAN+rVV10": 4.22, "PBEsol": 4.18, "RPBE": 3.95, "LDA": 4.35}, "step_dipole_debye_per_period": {"r²SCAN+rVV10": 0.48, "PBEsol": 0.431, "RPBE": 0.447, "LDA": 0.404}, "change_in_PBEsol's_dipole_on_the_thinner_slab": "+0.005 debye (1%)", "in_PBEsol": {"missing_neighbours_per_period_beyond_the_terraces'": 2.0, "estimate_from_the_terrace's_energy_and_square_roots_of_neighbour_counts_meV_per_period": 671, "fall_in_the_step's_energy_by_relaxation_meV_per_period": 243, "slab": {"face": "(210)", "atoms": {"Ta": 23}, "thickness_in_the_terrace's_layers": 7.7, "cell_ang": [[3.282, 0.0, 0.0], [0.0, 7.34, 0.0], [0.0, 0.0, 28.1]], "upper_face's_atoms_that_lack_neighbours": ["Ta at 1.64 2.22 21.84; 8 neighbours; moved by +0.00 +0.02 -0.28; bonds -3.6%; d centre -1.57 eV", "Ta at 0.00 0.07 21.35; 10 neighbours; moved by +0.00 +0.07 -0.04; bonds -1.4%; d centre -1.63 eV", "Ta at 1.64 5.22 20.65; 11 neighbours; moved by +0.00 +0.08 +0.00; bonds -0.3%; d centre -1.58 eV", "Ta at 0.00 2.97 19.89; 13 neighbours; moved by +0.00 +0.04 -0.03; bonds -0.9%; d centre -1.86 eV"]}}, "terrace's_surface_energy_J_per_m2": {"r²SCAN+rVV10": 2.811, "PBEsol": 2.591, "RPBE": 2.223, "LDA": 2.647}, "terrace's_work_function_eV": {"r²SCAN+rVV10": 4.96, "PBEsol": 4.85, "RPBE": 4.62, "LDA": 4.99}, "bulk_lattices_ang": {"r²SCAN+rVV10": {"a": 3.303}, "PBEsol": {"a": 3.282}, "RPBE": {"a": 3.339}, "LDA": {"a": 3.259}}, "run_times": ["r²SCAN+rVV10 fit of a bulk lattice, in VASP (1 atoms): 131 s on 16 vCPUs (AMD EPYC).", "PBEsol fit of a bulk lattice, in VASP (1 atoms): 31 s on 16 vCPUs (AMD EPYC).", "RPBE fit of a bulk lattice, in VASP (1 atoms): 37 s on 16 vCPUs (AMD EPYC).", "LDA fit of a bulk lattice, in VASP (1 atoms): 33 s on 16 vCPUs (AMD EPYC).", "PBEsol relaxation of a slab, in VASP, 11 runs (3 to 23 atoms): 57 to 1,126 s each on 16 vCPUs (AMD EPYC, Intel Xeon).", "r²SCAN+rVV10 single point of a slab, in VASP, 11 runs (3 to 23 atoms): 293 to 3,270 s each on 16 vCPUs (AMD EPYC).", "PBEsol single point of a slab, in VASP, 12 runs (3 to 23 atoms): 73 to 1,228 s each on 16 vCPUs (AMD EPYC, Intel Xeon).", "RPBE single point of a slab, in VASP, 10 runs (3 to 23 atoms): 98 to 1,059 s each on 16 vCPUs (AMD EPYC, Intel Xeon).", "LDA single point of a slab, in VASP, 10 runs (3 to 23 atoms): 97 to 874 s each on 16 vCPUs (AMD EPYC)."]}